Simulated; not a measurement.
{"formula": "Rb2Hg3Se4", "space_group": "Ibam", "property": "orbital make-up of the electronic states", "method": {"name": "r²SCAN+rVV10, with Löwdin's projections of the states", "program": "our DFT code", "known_error": "In our tests on 61 crystals, our DFT code and VASP agreed within 0.05 eV on a centre and 1 point on a share nine times in ten, but another choice of orbitals often changes a share by 10 to 60% of itself, and typically moves a centre by 0.1 eV, or by 0.3 for an early metal's d and 0.7 for a metal's p."}, "notes": ["Our DFT code projects the states on free atoms' orbitals, made orthogonal by Löwdin's method, and our own script averages over energy, so counts and shares are approximate.", "A shell's centre is the mean energy of the middle 80% of its filled states, over all its element's atoms, and its marks are the means around their 10% and 90% points. Its count includes its share of the bonds, so a formally empty shell has one too.", "Energies are from the valence-band top, and states are counted down to −17 eV. A shell may have gaps between its marks, so its centre is a mean and needn't be a level. Weight in a distant band can pull a mark far out, and the centre too.", "The shares of the highest filled and the lowest empty state are means over any states that are degenerate with them. Those within 0.3 eV can differ, since a flatter band nearby can outweigh that state.", "These states are calculated without spin–orbit coupling, which would split Hg 5d, Rb 4p and Se 4p.", "The remaining notes are on the crystal's structure and ground state.", "The gap in r²SCAN+rVV10 is typically 20 to 30% too narrow, by our tests."], "caution": "Some of these results are doubtful; see the notes after them.", "values": {"filled_shells": {"Rb 4p": {"electrons_per_atom": 6.0, "centre_eV": -10.68, "lower_mark_eV": -10.8, "upper_mark_eV": -10.6}, "Hg 5d": {"electrons_per_atom": 9.9, "centre_eV": -6.32, "lower_mark_eV": -6.8, "upper_mark_eV": -5.6}, "Se 4p": {"electrons_per_atom": 5.0, "centre_eV": -1.63, "lower_mark_eV": -4.9, "upper_mark_eV": -0.3}}, "shares_within_0.3_eV_of_the_valence_band_top_percent": {"Se 4p": 91, "Hg 5d": 6, "the rest": 3}, "shares_within_0.3_eV_of_the_conduction_band_bottom_percent": {"Se 4p": 28, "Hg 5d": 3, "the rest": 69}, "shares_of_the_highest_filled_state_percent": {"Se 4p": 92, "Hg 5d": 5, "the rest": 2}, "shares_of_the_lowest_empty_state_percent": {"Se 4p": 23, "Hg 5d": 3, "the rest": 74}}, "structure": {"cell": {"a": 6.424, "b": 11.704, "c": 14.492}, "sites": [["Rb", "8j", 0.2294, 0.3804, 0], ["Hg", "4a", 0, 0, 0.25], ["Hg", "8g", 0, 0.3391, 0.25], ["Se", "16k", 0.2236, 0.1315, 0.133]], "relaxed_in": "r²SCAN+rVV10", "starting_structure": "a calculated one from the Materials Project"}, "ground_state": {"method": "r²SCAN+rVV10", "program": "our DFT code", "energy_above_hull_meV_per_atom": 0, "magnetic_order": "none"}, "notes_on_the_results": {"notes": ["The highest energy at which Rb 4p holds most of the states is −10.53 eV, and the next band begins 3.45 eV above that.", "The rest of the states lies in shells that aren't named, such as most elements' outer s, or in no orbital, as between the atoms. At the conduction-band bottom it is so large that the named shells are a poor description. Most metals' empty p shells aren't projected on, so their neighbours' counts and shares take in part of that weight."]}, "run_times": {"this_property": ["Our DFT code, r²SCAN+rVV10 single point with density of states (18 atoms, 5×5×5 k-mesh, 10×10×10 k-mesh for the density of states): 1.7 min on 16 vCPUs (AMD EPYC)."]}}